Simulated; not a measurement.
{"formula": "Na4CePu3S8", "space_group": "R-3m", "property": "band gap", "method": {"name": "HSE06, without phonons or spin–orbit coupling", "program": "dft", "known_error": "We have no test on such magnets, and in our tests on four magnetic dioxides of actinides HSE06 missed the measured gap by 0.3 eV on average."}, "notes": ["Whether the gap is direct is left open, since the calculated cell is nearly 4 copies of a smaller one, whose bands it folds together.", "HSE06 with spin–orbit coupling isn't set up here for magnets.", "Spin–orbit coupling, which is left out, splits a partly filled f shell, and may change this gap markedly.", "The remaining notes are on the crystal's structure and ground state.", "r²SCAN leaves the 4f electron of trivalent Ce at the Fermi level, which can make an insulator a metal. A partly filled 4f shell has several states in r²SCAN, and a calculation can end in one that is up to 0.1 eV per atom above the lowest.", "A partly filled 5f shell has several states in r²SCAN, and a calculation can end in one that is up to 0.1 eV per atom above the lowest, with another gap and another ranking of the magnetic orders.", "r²SCAN puts the filled 5f levels of plutonium too high and the empty ones too low, so the real gap may be much wider than r²SCAN's.", "r²SCAN can choose the wrong magnetic order, or give one to a crystal that really has none."], "caution": "Some of these results are doubtful; see the notes after them.", "values": {"band_gap_eV": 2.36, "gap_type": null, "least_direct_gap_eV": null, "band_gap_with_spin_orbit_eV": null}, "structure": {"cell": {"a": 8.219, "c": 19.771}, "sites": [["Na", "3a", 0, 0, 0], ["Na", "9e", 0.5, 0, 0], ["Ce", "3b", 0, 0, 0.5], ["Pu", "9d", 0.5, 0, 0.5], ["S", "6c", 0, 0, 0.2429], ["S", "18h", 0.1652, 0.8348, 0.089]], "relaxed_in": "r²SCAN", "starting_structure": "a calculated one from the Alexandria database"}, "ground_state": {"method": "r²SCAN", "program": "dft", "energy_above_hull_meV_per_atom": 0, "band_gap_eV": 0.35, "magnetic_order": "ferromagnetic", "kind_of_order_is_decided_in_this_method": false}, "notes_on_the_results": {"notes": ["HSE06's state is the lower of two that were found with the d or f orbitals filled differently, by 71 meV per atom.", "The remaining notes are on the crystal's structure and ground state.", "The ground state's moments on plutonium are the spins alone, without the orbital moments that spin–orbit coupling brings. The real moments on plutonium, and their order, may be quite different, or they may vanish.", "The magnetic order is undecided, since the lowest states are too close to rank with confidence."]}, "run_times": {"this_property": ["HSE06 single point with band energies, 2 runs (16 atoms, 3×3×3 k-mesh, bands at 4 k-points, spin-polarised): 4.5 to 5.8 min each on 16 vCPUs (AMD EPYC).", "PBEsol+U single point, 6 runs (16 atoms, 9 k-points, spin-polarised): 27 s to 4.8 min each on 4 vCPUs (Intel Xeon), summing to 17 min.", "PBEsol+U search for the lowest filling of the orbitals (16 atoms, 9 k-points, spin-polarised, light settings): 1.8 min on 4 vCPUs (Intel Xeon).", "Together these used 4.0 vCPU-hours."]}}